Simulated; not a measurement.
{"formula": "Na3PaF8", "space_group": "I4/mmm", "property": "lattice thermal conductivity", "of": {"temperature_K": 300}, "method": {"name": "the phonons' Boltzmann equation with three-phonon, four-phonon and isotope scattering, and wave-like tunnelling between branches, on forces from r²SCAN", "program": "The DFT code, phono3py 4.13 and FourPhonon 1.3, with our own scripts for the force constants", "known_error": "In our tests near 300 K, some in PBEsol, crystals that were too anharmonic for this method or had imaginary modes came out at 0.3 to 4 times the measured value."}, "notes": ["Pa is taken as one isotope, and the defects that radioactive decay leaves in a real crystal, which lower its conductivity, are left out.", "Wavevectors q are in the reciprocal axes of the conventional cell.", "The vibrations are calculated without spin–orbit coupling, which can shift them with such heavy atoms.", "The remaining notes are on the crystal's structure and ground state.", "Few compounds of Pa have been made, so a missing competing phase is likelier than usual.", "Where empty 5f levels set the gap, that in r²SCAN can be far narrower than a hybrid functional's, and we haven't tested it against measurement.", "With spin–orbit coupling a gap in r²SCAN is usually too narrow, so it needn't be nearer the real one than the gap without."], "caution": "Some of these results are doubtful; see the notes after them.", "values": {"conductivity_W_per_m_K": null}, "structure": {"cell": {"a": 5.423, "c": 10.817}, "sites": [["Na", "2a", 0, 0, 0], ["Na", "4d", 0, 0.5, 0.25], ["Pa", "2b", 0, 0, 0.5], ["F", "16m", 0.2351, 0.2351, 0.3822]], "relaxed_in": "r²SCAN", "starting_structure": "a measured one from the Crystallography Open Database"}, "ground_state": {"method": "r²SCAN", "program": "dft", "energy_above_hull_meV_per_atom": 0, "magnetic_order": "none"}, "notes_on_the_results": {"notes": ["The conductivity isn't settled, since at 300 K the calculated widths of its phonons are on average 11.5% of their frequencies, and we trust this perturbation theory only up to 8%. The fitted force constants give no imaginary phonon.", "The solution itself came to 1.66 W/(m K), as a mean over directions. That and the figures below may be far off, and count as no values. In our tests, crystals that were too anharmonic mostly came out at 0.4 to 0.9 times their measured conductivities, but CuI at 4 times. The force constants were fitted to the forces in 76 randomly displaced supercells, with Born charges found by perturbation theory with r²SCAN.", "By direction, the solution came to 1.73 W/(m K) in the plane of a and b, and 1.52 along c.", "The heat capacity is 2.74 MJ/(m³ K). In displacements as large as classical thermal motion's, the cubic forces are 19% of the harmonic ones. The strongest bonds set that figure, which says little of a loosely held atom. Over all the modes, most of which carry little heat, the phonons' widths are on average 11.5% of their frequencies. Four-phonon collisions make 19% of the scattering of those that carry the heat.", "Half of the heat is carried by phonons below 52 cm⁻¹, and nine tenths below 381, in a spectrum that reaches 542. Half is carried by free paths of over 7.2 nm, in modes that hold 1.1% of the heat capacity. Half is carried by phonons that are faster than 2.3 km/s, and half by those that live longer than 3.1 ps. These medians follow whichever modes still carry the heat, so more scattering can raise them.", "By frequency, in steps of 50 cm⁻¹ from zero, the shares of the heat are 46, 28, 4, 2, 2, 2, 5, 5 and 5%, with 3% above 450. By branch, counted from the lowest at each wavevector, the first 6 carry 14, 33, 22, 3, 1 and 1%, and the other 30 together 25%.", "These are the 8 modes with the largest shares of the heat on this mesh of 810 wavevectors, each with its number of equivalent wavevectors, its frequency, speed and lifetime, and their joint share: branch 2 at q = (1/9, 0, 1/5), ×8, 26 cm⁻¹, 2.8 km/s, 21 ps, 5.3%; branch 3 at q = (1/9, 0, 0), ×4, 31 cm⁻¹, 4.4 km/s, 12 ps, 4.7%; branch 3 at q = (1/9, 0, 1/5), ×8, 37 cm⁻¹, 3.8 km/s, 7.3 ps, 3.5%; branch 3 at q = (0, 0, 1/5), ×2, 28 cm⁻¹, 4.5 km/s, 20 ps, 3.4%; branch 2 at q = (1/9, 1/9, 0), ×4, 27 cm⁻¹, 2.7 km/s, 27 ps, 3.2%; branch 2 at q = (1/9, 1/9, 1/5), ×8, 29 cm⁻¹, 2.5 km/s, 13 ps, 2.5%; branch 2 at q = (2/9, 1/9, 2/5), ×16, 51 cm⁻¹, 2.3 km/s, 7.4 ps, 1.8%; branch 1 at q = (1/9, 1/9, 1/5), ×8, 29 cm⁻¹, 2.6 km/s, 8.9 ps, 1.8%. The modes nearest Γ also stand for the longer waves that the mesh misses, so their shares, and those of the lowest frequencies, depend on the mesh. The four-phonon rates are sampled at random, so the lifetime and share of a mode that is scattered mostly that way can be far off.", "It would be 21% higher without four-phonon scattering, the same with one isotope of each element, and the same by relaxation times, which treat every collision as resisting the flow. Tunnelling between modes gives 24% of it, or 0.40 W/(m K), which is left out of the shares of the heat above. Our own correction for the longest sound waves, which phono3py's mesh samples poorly, gives 8% of the conductivity. In grains of 100 nm, whose walls scatter every phonon, it is 1.48 W/(m K), or 89% as much. That includes 0.40 W/(m K) of tunnelling, which was calculated again with the walls' scattering added to the modes' widths. Of the heat in those grains, tunnelling aside, half is carried below 59 cm⁻¹ and nine tenths below 393, and the lowest three branches carry 64%. With tunnelling, the conductivity within such a grain is 1.56 W/(m K) along a, 1.56 along b and 1.31 along c. Tunnelling isn't calculated again for the mean values without four-phonon scattering and with one isotope of each element, but is held at 0.40 W/(m K).", "By the fitted force constants, the lowest optical mode at Γ is 59 cm⁻¹, with 100% of its kinetic energy on F; and the lowest mode of the waves that double the cell, at the zone-boundary point q = (0, 0, 1), is 44 cm⁻¹, moving the atoms mostly perpendicular to c, with 62% of its kinetic energy on Pa and 32% on F. A mode can be low because its atoms are heavy, so these shares needn't show which atom is held most loosely.", "At 300 K its phonons are strongly damped. Heat then also shifts their frequencies, which is left out, and can change the value by a third or more.", "A separate calculation of its harmonic spectrum, by frozen waves, found no imaginary mode at its own wavevectors."]}, "run_times": {"this_property": ["Drawing of randomly displaced supercells: 1 s on 4 vCPUs (Intel Xeon).", "r²SCAN single point, 64 runs: from 16 s (36 atoms, 4 k-points) to 50 s (48 atoms, 2×2×2 k-mesh) on 4 vCPUs (AMD EPYC), summing to 38 min.", "r²SCAN single point, 16 runs: from 12 s (36 atoms, 18 k-points) to 26 s (60 atoms, 6 k-points) on 16 vCPUs (AMD EPYC), summing to 5.0 min.", "r²SCAN DFPT permittivity and Born charges with their ground state (12 atoms, 75 k-points): 30 s on 16 vCPUs (AMD EPYC).", "phono3py and FourPhonon, phonon Boltzmann transport with three-phonon scattering and randomly sampled four-phonon processes, after a fit of force constants to given forces (12 atoms, 810 three-phonon q-points): 3.1 min on 16 vCPUs (AMD EPYC).", "Together these used 4.9 vCPU-hours."]}}